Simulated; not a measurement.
{"formula": "C14H14Cl2CuN2O2", "space_group": "P-1", "property": "orbital make-up of the electronic states", "method": {"name": "r²SCAN+rVV10, with Löwdin's projections of the states", "program": "our DFT code", "known_error": "In our tests on 61 crystals, our DFT code and VASP agreed within 0.05 eV on a centre and 1 point on a share nine times in ten, but another choice of orbitals often changes a share by 10 to 60% of itself, and typically moves a centre by 0.1 eV, or by 0.3 for an early metal's d and 0.7 for a metal's p."}, "notes": ["Our DFT code projects the states on free atoms' orbitals, made orthogonal by Löwdin's method, and our own script averages over energy, so counts and shares are approximate.", "A shell's centre is the mean energy of the middle 80% of its filled states, over all its element's atoms, and its marks are the means around their 10% and 90% points. Its count includes its share of the bonds, so a formally empty shell has one too.", "What a shell has below the lowest energy that is counted, as in the 2s bands of N, O and F, is left out, so its count can be short.", "Energies are from the valence-band top, and states are counted down to −12 eV. A shell may have gaps between its marks, so its centre is a mean and needn't be a level. Weight in a distant band can pull a mark far out, and the centre too.", "The shares of the highest filled and the lowest empty state are means over any states that are degenerate with them. Those within 0.3 eV can differ, since a flatter band nearby can outweigh that state.", "The rest of the states lies in shells that aren't named, such as most elements' outer s, or in no orbital, as between the atoms. Most metals' empty p shells aren't projected on, so their neighbours' counts and shares take in part of that weight.", "The remaining notes are on the crystal's structure and ground state.", "r²SCAN binds monovalent Cu in oxides too weakly against divalent Cu and the metal, by about 0.1 eV for each Cu atom in our test against measurement. So it makes Cu₂O unstable against CuO and Cu, though the real one is stable. r²SCAN binds monovalent Cu in halides too weakly against divalent Cu and the metal, by 0.3 to 0.5 eV for each Cu atom in our tests against measurement. So it makes the real CuCl, CuBr and CuI unstable, and halides with less Cu too stable.", "Without a U, the gap in r²SCAN+rVV10 of a compound with moments on an open d shell can be several times too narrow.", "r²SCAN+rVV10 can choose the wrong magnetic order, or give one to a crystal that really has none."], "caution": "The crystal's structure or ground state is in some doubt; see the notes after the results.", "structure": {"cell": {"a": 7.315, "b": 7.236, "c": 7.883, "alpha": 99.33, "beta": 108.28, "gamma": 109.48}, "sites": [["N", "2i", 0.1875, 0.1472, 0.8888], ["H", "2i", 0.1746, 0.6344, 0.4545], ["H", "2i", 0.1601, 0.3322, 0.5213], ["H", "2i", 0.1761, 0.8319, 0.6166], ["H", "2i", 0.3033, 0.6687, 0.0512], ["H", "2i", 0.3993, 0.8754, 0.5544], ["H", "2i", 0.4512, 0.1507, 0.0869], ["H", "2i", 0.4514, 0.5719, 0.337], ["Cu", "1a", 0, 0, 0], ["C", "2i", 0.1045, 0.1973, 0.7341], ["C", "2i", 0.1293, 0.8666, 0.3414], ["C", "2i", 0.228, 0.8014, 0.5033], ["C", "2i", 0.2302, 0.2979, 0.6486], ["C", "2i", 0.394, 0.1946, 0.9619], ["C", "2i", 0.4455, 0.3474, 0.7248], ["C", "2i", 0.4706, 0.7049, 0.1161], ["O", "2i", 0.2328, 0.9687, 0.2677], ["Cl", "2i", 0.0299, 0.3122, 0.1711]], "relaxed_in": "r²SCAN+rVV10", "starting_structure": "a measured one from the Crystallography Open Database"}, "values": {"filled_shells": {"N 2p": {"electrons_per_atom": 3.3, "centre_eV": -5.37, "lower_mark_eV": -9.2, "upper_mark_eV": -2.3}, "H 1s": {"electrons_per_atom": 0.6, "centre_eV": -6.01, "lower_mark_eV": -9.7, "upper_mark_eV": -4.0}, "Cu 3d": {"electrons_per_atom": 9.3, "centre_eV": -2.06, "lower_mark_eV": -4.1, "upper_mark_eV": -0.4}, "C 2p": {"electrons_per_atom": 2.6, "centre_eV": -5.55, "lower_mark_eV": -9.3, "upper_mark_eV": -2.3}, "O 2p": {"electrons_per_atom": 4.6, "centre_eV": -4.49, "lower_mark_eV": -7.7, "upper_mark_eV": -1.3}, "Cl 3p": {"electrons_per_atom": 5.7, "centre_eV": -1.64, "lower_mark_eV": -3.4, "upper_mark_eV": -0.8}}, "shares_within_0.3_eV_of_the_valence_band_top_percent": {"Cu 3d": 44, "Cl 3p": 26, "O 2p": 13, "N 2p": 7, "C 2p": 4, "H 1s": 1, "the rest": 5}, "shares_within_0.3_eV_of_the_conduction_band_bottom_percent": {"Cu 3d": 55, "Cl 3p": 22, "N 2p": 12, "C 2p": 3, "H 1s": 1, "the rest": 7}, "shares_of_the_highest_filled_state_percent": {"Cu 3d": 58, "O 2p": 23, "Cl 3p": 8, "C 2p": 5, "N 2p": 2, "H 1s": 1, "the rest": 4}, "shares_of_the_lowest_empty_state_percent": {"Cu 3d": 55, "Cl 3p": 22, "N 2p": 11, "C 2p": 2, "H 1s": 1, "the rest": 8}, "other_spins_edge_below_the_valence_band_top_eV": 0.04, "other_spins_edge_above_the_conduction_band_bottom_eV": 0.33, "top_and_bottom_have_opposite_spins": false}, "ground_state": {"method": "r²SCAN+rVV10", "program": "our DFT code", "energy_above_hull_meV_per_atom": 233, "magnetic_order": "ferromagnetic", "kind_of_order_is_decided_in_this_method": false}, "notes_on_the_results": {"notes": ["The remaining notes are on the crystal's structure and ground state.", "Its volume ends 6% smaller than in the measured structure from which it began. The calculation leaves out thermal and zero-point expansion.", "The magnetic order is undecided, since the lowest states are too close to rank with confidence. The spins lie 7.2 Å or more apart and hardly couple, so they would be paramagnetic at all but the lowest temperatures."]}, "run_times": {"this_property": ["Our DFT code, r²SCAN+rVV10 single point with density of states (35 atoms, 4×4×4 k-mesh, 648-point k-mesh for the density of states, spin-polarised): 2.7 min on 16 vCPUs (AMD EPYC)."]}}